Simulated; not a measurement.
{"formula": "NbSeCl3", "space_group": "P2/c", "property": "band gap under pressure", "method": {"name": "r²SCAN+rVV10, from cells of slightly less and more volume with the shape and atoms relaxed, at 0 K", "program": "dft", "known_error": "In our tests of r²SCAN on nine mostly stiff crystals without moments, the gap's dE/d ln V was on average 1.0 eV from the measured one and its dE/dP 7 meV per GPa, though a soft crystal's error per GPa can be many times that."}, "notes": ["Its molecules, chains or layers are only weakly bound to one another, so the modulus, and any slope per GPa, is rough."], "caution": "Some of these results are doubtful; see the notes after them.", "values": {"gap_slope_with_pressure_meV_per_GPa": -55.6, "gap_slope_with_log_volume_eV": 0.9, "least_direct_gap_slope_with_log_volume_eV": 0.76, "hydrostatic_bulk_modulus_GPa": 16.2}, "structure": {"cell": {"a": 6.255, "b": 6.715, "c": 11.932, "beta": 98.67}, "sites": [["Nb", "4g", 0.0732, 0.145, 0.1459], ["Se", "4g", 0.1719, 0.429, 0.3016], ["Cl", "4g", 0.1563, 0.1793, 0.5446], ["Cl", "4g", 0.2508, 0.0507, 0.8046], ["Cl", "4g", 0.3612, 0.2905, 0.0673]], "relaxed_in": "r²SCAN+rVV10", "starting_structure": "a measured one from the Crystallography Open Database"}, "ground_state": {"method": "r²SCAN+rVV10", "program": "dft", "energy_above_hull_meV_per_atom": 0, "band_gap_eV": 1.02, "magnetic_order": "none"}, "notes_on_the_results": {"notes": ["With 2% less and more volume (steps of 0.02 in ln V), and the shape and atoms relaxed, the pressure changes by +0.36 and −0.29 GPa, which is a bulk modulus of 16.2 GPa. Each 1% of volume changes a by 0.46%, b by 0.39% and c by 0.13%, and the angles too.", "The r²SCAN+rVV10 gap changes by −18 meV when squeezed and by +18 meV when stretched, so dE/d ln V is 0.90 eV and dE/dP is −55.6 meV per GPa.", "The least direct gap changes by −16 meV when squeezed and by +15 meV when stretched, so its dE/d ln V is 0.76 eV and its dE/dP is −47.1 meV per GPa.", "A slope of under 1 eV in the volume is within the method's error, so even its sign is unsure.", "The remaining notes are on the crystal's structure and ground state.", "At its size, the gap in r²SCAN+rVV10 is typically 20 to 40% too narrow, by our tests, and can be under half the real one."]}, "run_times": {"this_property": ["r²SCAN+rVV10 relaxation in a fixed cell, 9 runs (20 atoms, 90 k-points): from 14 s (1 step) to 36 s (6 steps) on 16 vCPUs (AMD EPYC), summing to 3.8 min.", "r²SCAN+rVV10 single point with band energies, 3 runs (20 atoms, 24 k-points): from 11 s (bands at 38 k-points) to 13 s (bands at 47 k-points) on 16 vCPUs (AMD EPYC), summing to 35 s.", "Together these used 70 vCPU-minutes."]}}